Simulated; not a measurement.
{"formula": "ZrCo6Zn6", "space_group": "Immm", "property": "magnetic ground state among collinear orders", "method": {"name": "r²SCAN", "program": "dft", "known_error": "On metals of V to Ni other than oxides and halides in our tests, it told rightly whether a magnet has a net moment or is an antiferromagnet in 82 of 96, made strong magnets' net moments 14% too large on average, and gave moments to 13 of 22 that have no magnetic order. Its competing phases and elements may have used any of our builds. Put on one zero, their energies agreed within 0.13 meV per atom in nine of ten, but about one magnetic run in fifty ended in another state."}, "notes": ["The moments are spins alone, and a site's is that within a sphere whose radius is about 0.4 of its atom's shortest bond.", "A label such as Co1 counts that element's sites, in the structure's order.", "The polarisation is averaged over about 0.1 eV.", "Moments that are too large can reverse the polarisation's sign, as they do in iron.", "r²SCAN puts the magnetic metals Cr, Fe and Co too low in energy beside many of their compounds, so one that has been made can seem unstable, most of all where that element is among its competing phases.", "In our tests r²SCAN made most magnetic metals' net moments too large, a few by over half. A weak moment can be several times too large, and even a large one may not be real."], "caution": "Some of these results are doubtful; see the notes after them.", "values": {"magnetic_order": "ferromagnetic", "kind_of_order_is_decided_in_this_method": true, "net_moment_μB_per_formula_unit": 9.46, "magnetisation_T": 0.65, "site_moments_μB": {"Co1": 1.72, "Co2": 1.7}, "spin_polarisation_at_fermi_level_percent": 25, "list_of_orders": [{"order": "parallel spins", "energy_meV_per_magnetic_atom": 0}, {"order": "spins opposed in none of the Co2–Co2 pairs at 2.41 Å, none of the Co1–Co2 pairs at 2.42 Å and half of the Co1–Co1 pairs at 3.96 Å", "energy_meV_per_magnetic_atom": 13.0}, {"order": "spins opposed in none of the Co2–Co2 pairs at 2.41 Å, none of the Co1–Co2 pairs at 2.42 Å and all of the Co1–Co1 pairs at 3.96 Å", "energy_meV_per_magnetic_atom": 15.0}, {"order": "spins opposed in all of the Co2–Co2 pairs at 2.41 Å, half of the Co1–Co2 pairs at 2.42 Å and none of the Co1–Co1 pairs at 3.96 Å", "energy_meV_per_magnetic_atom": 236}]}, "structure": {"cell": {"a": 4.816, "b": 8.381, "c": 8.453}, "sites": [["Zr", "2a", 0, 0, 0], ["Co", "4j", 0.5, 0, 0.2341], ["Co", "8k", 0.25, 0.25, 0.25], ["Zn", "4g", 0, 0.3473, 0], ["Zn", "4h", 0, 0.3053, 0.5], ["Zn", "4i", 0, 0, 0.3356]], "relaxed_in": "r²SCAN", "starting_structure": "a calculated one from the Alexandria database"}, "ground_state": {"method": "r²SCAN", "program": "dft", "energy_above_hull_meV_per_atom": 19}, "notes_on_the_results": {"notes": ["By their coarse meshes of k-points, the list's energies can be several meV off.", "This is the lowest state found from 13 collinear starts. The list's distances and energies, per Co, are from rougher runs with fewer k-points, on the structure relaxed from parallel spins. With the two compared states relaxed and with the full k-points, the best other state of short period (spins opposed in none of the Co2–Co2 pairs at 2.41 Å, none of Co1–Co2 at 2.42 Å and all of Co1–Co1 at 3.96 Å) lies 12.8 meV per Co higher. An order that turns over less often, as with two layers up and two down, or unevenly, as with one spin in four, lies closer to parallel spins, at +11.1 meV per Co with the full k-points, but isn't counted as the best other state. The list leaves out further states, from +125 up."]}}